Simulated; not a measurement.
{"formula": "Mn2Fe3W(PO4)6", "space_group": "R3", "property": "band gap and magnetic moments under pressure", "method": {"name": "r²SCAN+U (U = 1.7 eV on Mn, 2.5 eV on Fe and 3 eV on W), from cells of slightly less and more volume with the shape and atoms relaxed, at 0 K", "program": "dft", "known_error": "In our tests of r²SCAN on nine mostly stiff crystals without moments, the gap's dE/d ln V was on average 1.0 eV from the measured one and its dE/dP 7 meV per GPa, though a soft crystal's error per GPa can be many times that, and those tests say nothing of a magnet's slopes."}, "notes": ["The slopes leave out spin–orbit coupling, which can change them.", "The remaining notes are on the crystal's structure and ground state.", "The gap in r²SCAN+U may be too narrow, but a U on Mo or W can also open a gap in a crystal that is really a metal.", "The magnetic orders were compared without spin–orbit coupling, which is strong on W, and can change which is lowest.", "r²SCAN+U can choose the wrong magnetic order, or give one to a crystal that really has none."], "caution": "Some of these results are doubtful; see the notes after them.", "values": {"gap_slope_with_pressure_meV_per_GPa": null, "gap_slope_with_log_volume_eV": null, "least_direct_gap_slope_with_log_volume_eV": null, "log_moment_slope_with_log_volume": 0.1, "hydrostatic_bulk_modulus_GPa": 138}, "structure": {"cell": {"a": 8.617, "c": 20.95}, "sites": [["Mn", "3a", 0, 0, -0.0011], ["Mn", "3a", 0, 0, 0.4965], ["Fe", "3a", 0, 0, 0.1414], ["Fe", "3a", 0, 0, 0.3507], ["Fe", "3a", 0, 0, 0.6407], ["W", "3a", 0, 0, 0.8514], ["P", "9b", 0.0043, 0.711, 0.2452], ["P", "9b", 0.0373, 0.3694, 0.4107], ["O", "9b", 0.0056, 0.1958, 0.806], ["O", "9b", 0.0145, 0.8327, 0.9146], ["O", "9b", 0.0224, 0.1862, 0.4197], ["O", "9b", 0.1394, 0.6697, 0.8515], ["O", "9b", 0.14, 0.6739, 0.9726], ["O", "9b", 0.1424, 0.4692, 0.3526], ["O", "9b", 0.1675, 0.6854, 0.2405], ["O", "9b", 0.1672, 0.4815, 0.74]], "relaxed_in": "r²SCAN+U (U = 1.7 eV on Mn, 2.5 eV on Fe and 3 eV on W)", "starting_structure": "a calculated one from the Materials Project"}, "ground_state": {"method": "r²SCAN+U", "program": "dft", "energy_above_hull_meV_per_atom": 15, "band_gap_eV": 1.91, "band_gap_with_spin_orbit_eV": 1.82, "magnetic_order": "ferrimagnetic"}, "notes_on_the_results": {"notes": ["With 2% less and more volume (steps of 0.02 in ln V), and the shape and atoms relaxed, in the same magnetic order, the pressure changes by +2.90 and −2.63 GPa, which is a bulk modulus of 138 GPa. Each 1% of volume changes a by 0.28% and c by 0.44%.", "The r²SCAN+U gap changes by +45 meV when squeezed and by −58 meV when stretched. Those make no single slope. The squeezed side alone gives a dE/d ln V of −2.25 eV and the stretched side −2.88, and neither counts as a result.", "The least direct gap changes by +49 meV when squeezed and by −61 meV when stretched. Those make no single slope. The squeezed side alone gives a dE/d ln V of −2.44 eV and the stretched side −3.04, and neither counts as a result.", "The integral of the spin density's size, which is 0.71 μB per atom, changes by −0.20% when squeezed and by +0.19% when stretched, so d ln m/d ln V is 0.10. The net moment doesn't change."]}, "run_times": {"this_property": ["r²SCAN+U relaxation in a fixed cell, 5 runs (36 atoms, 98 k-points, spin-polarised): from 67 s (4 steps) to 2.1 min (6 steps) on 16 vCPUs, summing to 8.5 min.", "r²SCAN+U single point with band energies, 3 runs (36 atoms, 98 k-points, spin-polarised): from 50 s (bands at 32 k-points) to 52 s (bands at 31 k-points) on 16 vCPUs (AMD EPYC), summing to 2.5 min.", "Together these used 2.9 vCPU-hours."]}}